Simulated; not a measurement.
{"material": "GaN with Mg on 4.17% of the cation sites and Sn on 4.17% of the cation sites, stress-free", "wanted": "its permittivity, stiffness and piezoelectric constants", "series": ["GaN with 2 Mg on cation sites and 2 X on cation sites, in a cell of 48 formula units, stress-free: the element X changes", "GaN with 2 X on cation sites and 2 Sn on cation sites, in a cell of 48 formula units, stress-free: the element X changes", "GaN with n Mg on cation sites and n Sn on cation sites, in a cell of 48 formula units, stress-free: the number n changes"], "method": "Plane-wave PAW DFT in our DFT code, at 0 K, in a neutral periodic cell of 48 formula units, Ga44Mg2Sn2N48, with a smooth cutoff centred at 570 eV (510 in HSE06). Structures were searched with the learned potential PET-MAD, and relaxed on the forces of r²SCAN+rVV10. The cations are in one fixed quasi-random arrangement. The cell's a and c are relaxed, and it keeps its hexagonal shape. Values in r²SCAN, PBEsol, LDA and HSE06 are each relaxed again in that functional, on its own lattice. Gaps are between the last filled and the first empty level on four k-points that include Γ, after a search for lower electronic states. Optical permittivities and Born charges are by perturbation theory, on k-points that our DFT code refines. The ions' harmonic response, the stiffness and the Berry phases are by finite differences on a shifted 2×2×2 k-mesh, and in HSE06 on those four points.", "definitions": "Permittivities are relative and at fixed strain, stiffnesses are at fixed field, and piezoelectric constants are the proper ones. All are those of one domain, with no part from moving walls, hopping defects or a change of phase. Axis 3 is c, from a cation to the anion that it bonds along c, and the tensors are averaged about it. d33f = e33/C33 and e31f = e31 − e33·C13/C33 are a clamped film's, kt² = e33²/(e33² + ε₀·ε33·C33), and the sound speed is the longitudinal one at open circuit. The effective polar frequency is that at which one vibration with all the Born charges' strength would give the ions' part of the permittivity. The shifts are means along axis 3, for a field or a strain along it, and linearity is tested only there. Coordinations are Hoppe's effective ones.", "known_errors": ["Mean errors of r²SCAN+rVV10 against measurements at room temperature, with marks that were set beforehand: undoped wurtzites' stiffness, 5% on 15 values (mark 10%); undoped wurtzites' piezoelectric constants, 17% on 6 values (mark 20%); undoped wurtzites' static permittivity, 8% on 5 values (mark 15%); d33 in wurtzite alloys other than AlScN, 57% on 4 values (mark 30%), which misses; their gain in d33, 37% on 6 changes with doping (mark 50%); wurtzites' optical permittivity, 12% on 11 values (mark 10%) and 37% on 5 changes with doping (mark 50%), which misses.", "For GaN alone, the sizes were off by these amounts: static permittivity +0 to +1% (2 values); stiffness −2 to +5% (5 values); optical permittivity +1% (1 value).", "Most alloys' measured values are films' or resonators', and laboratories differ by up to about half, so that error may not all be the method's. Strained films, GaN's piezoelectric constants and hosts other than AlN, GaN and ZnO weren't checked against measurements.", "Against denser k-meshes, in three alloys, the semilocal permittivities, stiffnesses and e33 moved by 0.2% at most, and the shears' e by under 2%.", "In 8 polar cells VASP, along our DFT code's patterns of shifts, differed on average by 12.6% in the ions' part of ε33, 1.2% in e33 and 0.3% in C33.", "In 12 nitride alloys, the standard deviation between two or three quasi-random arrangements was 0 to 8% in e33, 1 to 12% in d33f and 0 to 5% in ε33."], "phases": {"wurtzite": {"static_permittivity_33": {"r²SCAN+rVV10": 10.74, "r²SCAN": 10.83, "PBEsol": 11.44, "LDA": 10.94, "HSE06": 10.45}, "static_permittivity_11": {"r²SCAN+rVV10": 9.67, "r²SCAN": 9.73, "PBEsol": 10.28, "LDA": 9.88, "HSE06": 9.36}, "optical_permittivity_33": {"r²SCAN+rVV10": 5.61, "r²SCAN": 5.6, "PBEsol": 6.13, "LDA": 5.92, "HSE06": 5.26}, "optical_permittivity_11": {"r²SCAN+rVV10": 5.45, "r²SCAN": 5.44, "PBEsol": 5.94, "LDA": 5.74, "HSE06": 5.12}, "e33_C_per_m2": {"r²SCAN+rVV10": 0.87, "r²SCAN": 0.8, "PBEsol": 0.82, "LDA": 0.89, "HSE06": 0.84}, "e31_C_per_m2": {"r²SCAN+rVV10": -0.46, "r²SCAN": -0.43, "PBEsol": -0.45, "LDA": -0.49, "HSE06": -0.44}, "e15_C_per_m2": {"r²SCAN+rVV10": -0.33, "r²SCAN": -0.3, "PBEsol": -0.31, "LDA": -0.34, "HSE06": -0.31}, "d33_pm_per_V": {"r²SCAN+rVV10": 3.1, "r²SCAN": 2.9, "PBEsol": 3.1, "LDA": 3.2, "HSE06": 3.0}, "d31_pm_per_V": {"r²SCAN+rVV10": -1.6, "r²SCAN": -1.5, "PBEsol": -1.6, "LDA": -1.7, "HSE06": -1.5}, "d15_pm_per_V": {"r²SCAN+rVV10": -3.5, "r²SCAN": -3.2, "PBEsol": -3.6, "LDA": -3.7, "HSE06": -3.2}, "d33f_pm_per_V": {"r²SCAN+rVV10": 2.27, "r²SCAN": 2.12, "PBEsol": 2.29, "LDA": 2.3, "HSE06": 2.21}, "e31f_C_per_m2": {"r²SCAN+rVV10": -0.68, "r²SCAN": -0.63, "PBEsol": -0.66, "LDA": -0.72, "HSE06": -0.65}, "thickness_coupling_kt2_percent": {"r²SCAN+rVV10": 2.0, "r²SCAN": 1.7, "PBEsol": 1.8, "LDA": 2.1, "HSE06": 2.0}, "C33_GPa": {"r²SCAN+rVV10": 381, "r²SCAN": 377, "PBEsol": 360, "LDA": 386, "HSE06": 380}, "C11_GPa": {"r²SCAN+rVV10": 349, "r²SCAN": 346, "PBEsol": 329, "LDA": 350, "HSE06": 353}, "C12_GPa": {"r²SCAN+rVV10": 133, "r²SCAN": 129, "PBEsol": 125, "LDA": 135, "HSE06": 130}, "C13_GPa": {"r²SCAN+rVV10": 98, "r²SCAN": 94, "PBEsol": 92, "LDA": 100, "HSE06": 96}, "C44_GPa": {"r²SCAN+rVV10": 92, "r²SCAN": 93, "PBEsol": 87, "LDA": 91, "HSE06": 96}, "sound_speed_along_c_km_per_s": {"r²SCAN+rVV10": 8.02, "r²SCAN": 7.99, "PBEsol": 7.81, "LDA": 7.98, "HSE06": 8.02}, "gap_eV": {"r²SCAN+rVV10": 2.11, "r²SCAN": 2.1, "PBEsol": 1.64, "LDA": 1.85, "HSE06": 2.97}, "lattice_constants_A": {"r²SCAN+rVV10": [3.197, 5.199], "r²SCAN": [3.204, 5.21], "PBEsol": [3.202, 5.21], "LDA": [3.172, 5.165], "HSE06": [3.204, 5.201]}, "what_explains_them_in_r²SCAN+rVV10": {"c_over_a": 1.626, "mean_u": 0.3772, "least_and_most_buckling_of_a_column_A": [0.58, 0.66], "volume_per_cation_site_A3": 23.0, "density_g_per_cm3": 6.056, "by_element": {"Ga": {"coordination": 4.0, "bond_A": 1.946, "bader_charge_e": 1.66, "born_charge_11_33_e": [2.64, 2.77], "shift_against_N_pm_per_MV_per_cm": 0.23, "shift_against_N_pm_per_percent_of_strain": 0.84}, "Mg": {"coordination": 4.0, "bond_A": 2.041, "bader_charge_e": 1.69, "born_charge_11_33_e": [1.87, 1.96], "shift_against_N_pm_per_MV_per_cm": 0.22, "shift_against_N_pm_per_percent_of_strain": 1.25}, "Sn": {"coordination": 4.0, "bond_A": 2.047, "bader_charge_e": 2.04, "born_charge_11_33_e": [3.23, 3.42], "shift_against_N_pm_per_MV_per_cm": 0.29, "shift_against_N_pm_per_percent_of_strain": 1.37}, "N": {"coordination": 4.0, "bond_A": 1.953, "bader_charge_e": -1.68, "born_charge_11_33_e": [-2.63, -2.77]}}, "effective_polar_frequency_11_33_per_cm": [550, 525], "ions'_part_of_the_permittivity_33": {"linear": 5.13, "between fields of ±1 MV/cm": 5.13}, "with_the_ions_clamped": {"e33_C_per_m2": -0.83, "C33_GPa": 450}, "ions'_part_of_e33_C_per_m2": {"linear": 1.69, "between strains of ±0.5%": 1.69}}}}, "changes": {"from": "GaN, stress-free", "the wurtzite phase's static permittivity along c": {"r²SCAN+rVV10": 0.2, "r²SCAN": 0.2, "PBEsol": 0.25, "LDA": 0.24, "HSE06": 0.17, "methods_agree_on_the_sign": "yes"}, "the wurtzite phase's e33, in C/m²": {"r²SCAN+rVV10": 0.08, "r²SCAN": 0.07, "PBEsol": 0.07, "LDA": 0.08, "HSE06": 0.07, "methods_agree_on_the_sign": "yes"}, "the wurtzite phase's d33 with its plane clamped, in pm/V": {"r²SCAN+rVV10": 0.31, "r²SCAN": 0.3, "PBEsol": 0.33, "LDA": 0.32, "HSE06": 0.29, "methods_agree_on_the_sign": "yes"}, "the wurtzite phase's thickness coupling kt², in %": {"r²SCAN+rVV10": 0.4, "r²SCAN": 0.3, "PBEsol": 0.3, "LDA": 0.4, "HSE06": 0.4, "methods_agree_on_the_sign": "yes"}, "the wurtzite phase's C33, in GPa": {"r²SCAN+rVV10": -23, "r²SCAN": -22, "PBEsol": -22, "LDA": -23, "HSE06": -21, "methods_agree_on_the_sign": "yes"}}, "r²SCAN+rVV10_structure_of_the_wurtzite_phase": {"cell_A": [[9.59, 0.0, 0.0], [0.0, 11.073, 0.0], [0.0, 0.0, 10.397]], "fractional_positions": {"Ga": "0.0002 0.0009 0.9993; 0.1668 0.2493 0.9988; 0.0007 0.1665 0.2498; 0.1639 0.4150 0.2460; 0.0006 0.9994 0.4998; 0.1660 0.2463 0.5004; 0.0001 0.1668 0.7492; 0.1643 0.4155 0.7530; 0.9991 0.5000 0.9994; 0.1655 0.7509 0.9993; 0.0039 0.6662 0.2514; 0.1653 0.9176 0.2510; 0.9954 0.4996 0.5022; 0.1625 0.7552 0.5009; 0.0006 0.6661 0.7496; 0.1672 0.9184 0.7507; 0.3326 0.0008 0.9993; 0.4998 0.2494 0.9997; 0.3320 0.1676 0.2509; 0.4996 0.4111 0.2460; 0.5007 0.2438 0.5013; 0.3347 0.1642 0.7493; 0.3343 0.4993 0.0009; 0.4986 0.7518 0.9945; 0.3290 0.6690 0.2469; 0.4989 0.9216 0.2513; 0.5008 0.7566 0.5046; 0.3311 0.6694 0.7523; 0.4984 0.9192 0.7503; 0.6670 0.0005 0.9993; 0.8333 0.2489 0.9986; 0.6673 0.1655 0.2499; 0.8366 0.4121 0.2505; 0.6673 0.9989 0.5001; 0.8334 0.2478 0.5007; 0.6653 0.1655 0.7485; 0.8333 0.4162 0.7499; 0.6660 0.4971 0.9956; 0.8356 0.7517 0.9950; 0.8357 0.9216 0.2511; 0.6726 0.4973 0.5063; 0.8367 0.7527 0.5041; 0.6681 0.6663 0.7500; 0.8342 0.9183 0.7498", "Mg": "0.3329 0.0012 0.4989; 0.5018 0.4137 0.7532", "Sn": "0.3329 0.4996 0.5001; 0.6668 0.6675 0.2499", "N": "0.0004 0.0015 0.1869; 0.1655 0.2502 0.1865; 0.9991 0.1660 0.4378; 0.1570 0.4139 0.4348; 0.0000 0.0008 0.6883; 0.1667 0.2505 0.6887; 0.0000 0.1668 0.9374; 0.1661 0.4171 0.9408; 0.9985 0.5008 0.1880; 0.1652 0.7506 0.1870; 0.9989 0.6649 0.4392; 0.1587 0.9143 0.4349; 0.0001 0.4995 0.6892; 0.1652 0.7512 0.6887; 0.0003 0.6661 0.9378; 0.1655 0.9164 0.9399; 0.3319 0.0008 0.1884; 0.5007 0.2466 0.1882; 0.3324 0.1758 0.4346; 0.5097 0.4139 0.4357; 0.3320 0.9985 0.6956; 0.5001 0.2421 0.6855; 0.3330 0.1671 0.9391; 0.4991 0.4161 0.9487; 0.3329 0.5005 0.1929; 0.4927 0.7543 0.1840; 0.3336 0.6753 0.4356; 0.5082 0.9143 0.4351; 0.3262 0.5038 0.6949; 0.4999 0.7501 0.6913; 0.3321 0.6668 0.9400; 0.5006 0.9176 0.9393; 0.6677 0.9994 0.1872; 0.8339 0.2484 0.1874; 0.6687 0.1651 0.4372; 0.8338 0.4145 0.4376; 0.6679 0.9982 0.6884; 0.8333 0.2496 0.6884; 0.6669 0.1663 0.9378; 0.8341 0.4158 0.9384; 0.6687 0.4928 0.1865; 0.8416 0.7545 0.1854; 0.6676 0.6659 0.4473; 0.8339 0.9163 0.4383; 0.6739 0.5034 0.6889; 0.8349 0.7515 0.6906; 0.6673 0.6668 0.9410; 0.8338 0.9176 0.9380"}}, "run_times": ["one phase's search with PET-MAD, and its r²SCAN+rVV10 relaxations in our DFT code, 2 runs (96 atoms): 88 to 343 s each on 8 vCPUs (AMD EPYC, Intel Xeon).", "r²SCAN+rVV10 relaxations and responses to fields and strains, for 1 phase, in our DFT code (96 atoms): 118 s on one H100.", "the phases relaxed again in r²SCAN, in our DFT code, with steps from PET-MAD (96 atoms): 162 s on 8 vCPUs (Intel Xeon).", "r²SCAN relaxations and responses to fields and strains, for 1 phase, in our DFT code (96 atoms): 79 s on one H100.", "the phases relaxed again in PBEsol, in our DFT code, with steps from PET-MAD (96 atoms): 105 s on 8 vCPUs (Intel Xeon).", "PBEsol relaxations and responses to fields and strains, for 1 phase, in our DFT code (96 atoms): 70 s on one H100.", "the phases relaxed again in LDA, in our DFT code, with steps from PET-MAD (96 atoms): 42 s on 8 vCPUs (AMD EPYC).", "LDA relaxations and responses to fields and strains, for 1 phase, in our DFT code (96 atoms): 61 s on one H100.", "HSE06 relaxations and responses to fields and strains, for 1 phase, in our DFT code (96 atoms): 218 s on one H100."]}